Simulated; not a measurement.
{"formula": "Ba3(AsO4)2", "space_group": "R-3m", "property": "point defect", "of": {"defect": "O vacancy", "site": ["O", "18h", 0.1595, 0.8405, 0.5659]}, "method": {"name": "DD-RSH-CAM supercell at one k-point, with the atoms held where r²SCAN left them after a search in PBEsol, and corrected for its size", "program": "VASP 6.6.1, with our DFT code for the band gap and the permittivities, and pydefect 0.10.1 for the correction", "known_error": "Seven anion vacancies' levels were 0.2 eV from measured ones on average."}, "notes": ["Only the nearest neighbours are listed, so longer bonds may be left out.", "In our tests on nine oxides of Zn, Cd or main-group metals, DD-RSH-CAM's gap was always wider than the measured one, by 0.7 eV on average. So this gap may be too wide, and levels may lie nearer one edge or both than is given.", "The remaining notes are on the crystal's structure and ground state.", "The gap in r²SCAN is typically 20 to 30% too narrow, by our tests."], "caution": "Some of these results are doubtful; see the notes after them.", "values": {"host_band_gap_eV": 8.31, "stable_charges": [2, 0], "further_charges_may_be_stable": true, "transition_levels": [{"charges": "+2/0", "above_valence_band_eV": 4.01, "below_conduction_band_eV": 4.3}]}, "structure": {"cell": {"a": 5.783, "c": 21.291}, "sites": [["Ba", "3a", 0, 0, 0], ["Ba", "6c", 0, 0, 0.2061], ["As", "6c", 0, 0, 0.4071], ["O", "6c", 0, 0, 0.3279], ["O", "18h", 0.1595, 0.8405, 0.5659]], "relaxed_in": "r²SCAN", "starting_structure": "a measured one from the Crystallography Open Database"}, "ground_state": {"method": "r²SCAN", "program": "our DFT code", "energy_above_hull_meV_per_atom": 0, "magnetic_order": "none"}, "notes_on_the_results": {"notes": ["Charges from +2 to 0 were calculated, in a supercell of 52 atoms whose images lie 9.7 Å apart. There, at one mean-value k-point, away from Γ, VASP relaxed seven defect structures with PBEsol, and then, with r²SCAN, the best at each charge that the defect held. A relaxation stops, often at its first step in the second functional, once it is predicted to gain under 4 meV more in the first or 8 meV in the second, and that gain is counted. One that runs out of steps may have up to 50 meV left. The size correction (after Kumagai and Oba) uses a static permittivity of 10 to 23 by axis. Of two sites it is on the one that is lowest at a charge of +2, by 0.19 eV in PBEsol. Its other charges were started only there, and on another site its levels may differ.", "VASP then ran DD-RSH-CAM on three of the defect's structures and on the perfect cell, with the atoms held. Those are the states that were stable in r²SCAN or might become so, and the hybrid hasn't tested any other charge. The valence-band top is the perfect cell's highest level, moved by r²SCAN's step from its k-point to the true top, and the gap of 8.3 eV is DD-RSH-CAM's by our DFT code. DD-RSH-CAM's share of exact exchange falls from 100% at short range to 30% at long range, which is the inverse of the crystal's electronic permittivity, and is half way between at 0.3 Å.", "As the Fermi level rises through the gap, the defect's charge goes from +2 to 0. (+2/0) lies 4.01 eV above the valence-band top and 4.30 eV below the conduction-band bottom. It takes more than one electron at once (negative U), and there the charge +1 lies 0.58 eV higher. No negative state was found to be stable in the gap.", "Counting from the valence-band top, the study from r²SCAN's energies, in HSE06's gap of 6.3 eV, has (+2/0) at 2.43 eV. That puts (+2/0) 3.85 eV below HSE06's conduction-band bottom.", "At a charge of +2, one O atom nearby moves 1.0 Å towards the site, and then has 2 As at 1.82 to 1.89 Å, while 2 other O atoms move 0.5 to 0.7 Å. At a charge of 0, its nearest As (at first 1.70 Å away) moves about 0.15 Å inwards.", "At a charge of 0, DD-RSH-CAM leaves a force of 1.6 eV/Å, net of any in the perfect cell, on an atom, so that state might gain up to some tenths of an eV by relaxing.", "No run was made at a negative charge, since the search stops where PBEsol shows no level of the defect's own for more electrons, so such a state isn't ruled out."]}, "run_times": {"this_property": ["Our DFT code, r²SCAN DFPT permittivity and Born charges with their ground state (13 atoms, 4×4×4 k-mesh, further k-points of its own for the field's response): 12 s on 16 vCPUs (AMD EPYC).", "Our DFT code, RPA@r²SCAN dielectric matrix at one q-point with its ground state (13 atoms, 4 k-points, 858 empty bands, 150 eV screening cutoff): 13 s on 16 vCPUs (AMD EPYC).", "Our DFT code, DD-RSH-CAM single point (13 atoms, 25 k-points): 21 s on 16 vCPUs (AMD EPYC).", "Our DFT code, DD-RSH-CAM's screened stand-in single point with band energies (13 atoms, 25 k-points, bands at 1 k-point): 29 s on 16 vCPUs (AMD EPYC).", "Our DFT code, r²SCAN single point (13 atoms, 4×4×4 k-mesh): 7 s on 4 vCPUs (AMD EPYC).", "Our DFT code, HSE06 single point with band energies (13 atoms, 25 k-points, bands at 1 k-point): 20 s on 16 vCPUs (AMD EPYC).", "Our DFT code, r²SCAN single point with band energies (13 atoms, 108 k-points, bands at 4 k-points): 11 s on 4 vCPUs (AMD EPYC).", "Our DFT code, r²SCAN DFPT Γ-point phonons, permittivity and Born charges with their ground state (13 atoms, 4×4×4 k-mesh, further k-points of its own for the field's response): 24 s on 16 vCPUs (AMD EPYC).", "pydefect, finite-size charge corrections, 9 runs: 2 to 3 s each on 4 vCPUs, summing to 19 s.", "Its runs, timed or not, include those on the perfect crystal, and the semilocal search for the defect's structures."]}}